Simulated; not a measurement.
{"formula": "K2MnV4O12", "space_group": "P2_1/c", "property": "refractive index and optical absorption", "method": {"name": "r²SCAN+U by independent particles, moved to HSE06's gap, without excitons, local fields, phonons or spin–orbit coupling", "program": "dft", "known_error": "We have no test on magnets, and in our tests on 54 other crystals with direct gaps over 1.2 eV, it missed the refractive index measured below the gap by 3% on average."}, "notes": ["In a magnet one shift for all transitions is crude, and those within an ion's own shell, which colour many such crystals, are missing.", "The onsets share the error of HSE06's gap. In our tests on 44 magnetic insulators of 3d metals, HSE06 missed the measured gap, mostly an edge of absorption, by 0.7 eV on average, and was usually too wide.", "The remaining notes are on the crystal's structure and ground state.", "In our tests on oxides of divalent Mn or Ni, the gap in r²SCAN with a U was mostly too narrow, by up to 1.8 eV.", "r²SCAN+U can choose the wrong magnetic order, or give one to a crystal that really has none."], "caution": "The crystal's structure or ground state is in some doubt; see the notes after the results.", "structure": {"cell": {"a": 8.234, "b": 9.211, "c": 9.664, "beta": 123.28}, "sites": [["K", "4e", 0.2659, 0.2033, 0.4033], ["Mn", "2a", 0, 0, 0], ["V", "4e", 0.214, 0.7165, 0.8772], ["V", "4e", 0.4635, 0.5569, 0.2588], ["O", "4e", 0.0618, 0.622, 0.7088], ["O", "4e", 0.0792, 0.6783, 0.4132], ["O", "4e", 0.2964, 0.0757, 0.1361], ["O", "4e", 0.3621, 0.5929, 0.0419], ["O", "4e", 0.3702, 0.6793, 0.3429], ["O", "4e", 0.4077, 0.1095, 0.7705]], "relaxed_in": "r²SCAN+U (U = 1.7 eV on Mn and 1 eV on V)", "starting_structure": "a measured one from the Crystallography Open Database"}, "values": {"refractive_index_at_long_wavelengths": 1.96, "electronic_permittivity": 3.83, "refractive_index_at_589_nm": 2.05, "refractive_index_at_589_nm_by_polarisation": {"along c": 2.0, "along b": 2.06, "perpendicular to the bc plane": 2.1}, "birefringence_at_long_wavelengths": 0.092, "birefringence_at_589_nm": 0.102, "abbe_number": null, "onset_of_direct_absorption_at_1_per_μm_eV": 2.72, "onset_above_band_gap_eV": 0.16, "onset_of_direct_absorption_at_10_per_μm_eV": 4.24, "direct_absorption_at_589_nm_per_μm": 0, "efficiency_of_an_ideal_solar_cell_0.5_μm_thick_by_direct_absorption_percent": 8.1}, "measured": ["Measured: refractive index 1.925 (ronneburgite, single crystal, at 589 nm, least principal value).", "Measured: refractive index 1.988 (ronneburgite, single crystal, at 589 nm, greatest principal value).", "Measured: refractive index 1.96 (ronneburgite, single crystal, at 589 nm, middle principal value)."], "ground_state": {"method": "r²SCAN+U", "program": "dft", "energy_above_hull_meV_per_atom": 0, "magnetic_order": "ferromagnetic", "kind_of_order_is_decided_in_this_method": false}, "notes_on_the_results": {"notes": ["Every transition is moved up by 0.92 eV, which makes the least direct gap 2.58 eV, as in HSE06. That is also its band gap, to within 0.02 eV.", "The transition across r²SCAN+U's least direct gap, at Γ, is weak: its Kane energy 2|p|²/m is 0.01 eV, as a mean over polarisations. The first transition at that point whose mean Kane energy is 1 eV or more lies 2.26 eV higher.", "Some polarisation reaches 1 per μm at 2.70 eV, and at 2.79 eV all of them do, a spread of 0.09 eV. The first polarisation lies at 57° from c and the last at 26° from a, 88° apart.", "Up to 10 eV, the mean ε₂, smoothed by 0.1 eV, has peaks of 1.0 at 3.0 eV, 5.7 at 5.8 eV and 4.0 at 9.3 eV.", "The mean index rises by 0.1161 from 656 to 486 nm, for an Abbe number of 9.1, which doesn't count, since the crystal absorbs at or near those wavelengths.", "Sunlight (AM1.5G) offers 5.4 mA/cm² above the band gap of 2.56 eV, of which a film 500 nm thick on a mirror, with no reflection at its front, absorbs 3.9. With only the radiative loss of a perfect absorber with that gap, a film's efficiency would be 8.1%.", "The remaining notes are on the crystal's structure and ground state.", "The magnetic order is undecided, since the lowest states are too close to rank with confidence.", "The gap depends on the order: in r²SCAN+U and on the same k-points, another state, with opposed spins and no net moment, has a gap that is 0.07 eV wider."]}, "run_times": {"this_property": ["HSE06 single point with band energies (38 atoms, 20 k-points, bands at 6 k-points, spin-polarised): 70 s on 32 vCPUs (AMD EPYC).", "r²SCAN+U single point with independent-particle optics (38 atoms, 64 k-points, 337 bands, k·p interpolation between the k-points, spin-polarised): 3.7 min on 16 vCPUs (AMD EPYC).", "r²SCAN+U single point with independent-particle optics (38 atoms, 64 k-points, 1 k-point for the optics, 106 empty bands, spin-polarised): 2.4 min on 16 vCPUs (AMD EPYC).", "Together these used 2.2 vCPU-hours."]}}